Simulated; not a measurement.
{"formula": "SnO2", "space_group": "P4_2/mnm", "property": "the optical frequencies, with the atoms that move in each", "method": {"name": "lattice dynamics at Γ, starting from the crystal as relaxed in r²SCAN", "program": "our DFT code", "run_in": "r²SCAN", "as_run": ["Our DFT code calculated the vibrations at Γ by perturbation theory in r²SCAN, for the relaxed crystal."], "in_general": "The harmonic frequencies at the zone centre of the primitive cell are calculated in the ground state's own method and magnetic order, for a metal or an insulator. They leave out the longitudinal shift, anharmonicity and the rest of the zone, so they can't show that a crystal is stable. Against 15 or more crystals' measurements, r²SCAN's and HSE06's highest frequency was typically 2 or 3% off, more if soft. Our DFT code gives the force constants, or VASP the forces on displaced atoms, from which our own scripts take them. The scripts impose the crystal's symmetry and the acoustic sum rule, and find the modes."}, "notes": ["Our DFT code calculated the vibrations at Γ by perturbation theory in r²SCAN, for the relaxed crystal."], "values": {"lowest_optical_vibration_at_Γ_in_cm⁻¹": 120, "highest_vibration_at_Γ_without_the_longitudinal_shift_in_cm⁻¹": 764}, "structure": {"cell": {"a": 4.76, "c": 3.201}, "sites": [["Sn", "2a", 0, 0, 0], ["O", "4f", 0.3059, 0.3059, 0]], "relaxed_in": "r²SCAN", "starting_structure": "a measured one from the Crystallography Open Database"}, "notes_on_the_results": {"notes": ["Optical vibrations at Γ in cm⁻¹, each with the element that has the largest share of its kinetic energy: 120 (100% O), 151 (92% Sn), 241 (×2, 74% O), 284 (×2, 88% Sn), 372 (100% O), 460 (79% O), 466 (×2, 100% O), 563 (92% O), 598 (×2, 93% O), 625 (100% O), 764 (100% O). In a polar crystal these are the transverse frequencies.", "Each element's frequency in cm⁻¹, if one of its atoms moved in every primitive cell, all in step, with the other atoms held, as a root mean square over sites and directions: Sn 229 and O 482. That leaves out the forces between an atom and its own copies, the nearest 3.2 Å away, so an atom that moved alone could be far faster. The root mean square of all the frequencies at Γ, with the three acoustic ones as zero, is 415 cm⁻¹."]}, "run_times": {"this_calculation": ["Our DFT code, r²SCAN DFPT Γ-point phonons with their ground state (6 atoms, 192 k-points): 46 s on 4 vCPUs (Intel Xeon)."]}}